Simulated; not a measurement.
{"formula": "Mg2Au2Bi", "space_group": "P4/mbm", "property": "relaxed structure and formation energy", "method": {"name": "r²SCAN", "program": "our DFT code", "known_error": "On compounds other than oxides and halides in our tests, it missed measured formation enthalpies by 0.06 eV per atom and volumes by 1.6% on average. Its competing phases and elements may have used any of our builds. Put on one zero, their energies agreed within 0.13 meV per atom in nine of ten, but about one magnetic run in fifty ended in another state."}, "notes": ["A learned potential took the relaxation's first steps, and DFT finished it. No distortion of lower symmetry was looked for, except any that an order of spins or orbitals brings, so the crystal may be unstable against one.", "The values with spin–orbit coupling rest on a further run, with no atom moved. All the others leave it out. In our tests on six compounds, our DFT code and VASP differed by 0.01 eV per atom on average in the coupling's effect on the formation energy.", "The hull is built from a list of measured and predicted phases of these elements, in the same method. Most of those were relaxed by a learned potential and then loosely by DFT, which in a few left the potential's cell as it was.", "In our tests the cohesive energies of 22 transition metals missed by 0.4 eV per atom on average, and a compound carries its elements' errors in proportion.", "Without spin–orbit coupling, which lowers free atoms of Tl, Pb, Bi and Po, the cohesive energy is too high.", "The states at the Fermi level are averaged over about 0.1 eV.", "The formation energy is relative to hcp Mg, fcc Au and rhombohedral Bi.", "Our list of phases has no other structure of this formula, so none was compared."], "structure": {"cell": {"a": 7.868, "c": 3.332}, "sites": [["Mg", "4g", 0.1604, 0.6604, 0], ["Au", "4h", 0.3696, 0.8696, 0.5], ["Bi", "2b", 0, 0, 0.5]], "relaxed_in": "r²SCAN", "before_relaxation": {"source": "a calculated one from the Alexandria database", "space_group": "P4/mbm", "cell": {"a": 7.93, "c": 3.378}, "sites": [["Mg", "4g", 0.162, 0.662, 0], ["Au", "4h", 0.3697, 0.8697, 0.5], ["Bi", "2b", 0, 0, 0.5]]}}, "values": {"formation_energy_eV_per_atom": -0.401, "energy_above_hull_meV_per_atom": 88, "cohesive_energy_eV_per_atom": 2.91, "band_gap_eV": 0.0, "states_at_fermi_level_per_eV_per_atom": 0.33, "unenhanced_sommerfeld_coefficient_mJ_per_K2_per_mol_of_atoms": 0.78, "density_g_per_cm3": 10.49, "volume_Å3_per_atom": 20.63, "magnetic_order": "none", "formation_energy_with_spin_orbit_eV_per_atom": -0.387, "band_gap_with_spin_orbit_eV": 0.0, "states_at_fermi_level_with_spin_orbit_per_eV_per_atom": 0.33, "dimensions_of_bonding": 3, "is_polar": false, "nearest_neighbours_Å": {"Mg–Au": 2.84, "Au–Bi": 3.08}, "neighbours": {"Mg": "6 Au (4 at 2.84 and 2 at 2.86 Å), 2 Mg at 3.33 Å and 4 Bi at 3.39 Å", "Au": "6 Mg (4 at 2.84 and 2 at 2.86 Å), 3 Au (1 at 2.90 and 2 at 3.33 Å) and 2 Bi at 3.08 Å", "Bi": "4 Au at 3.08 Å, 2 Bi at 3.33 Å and 8 Mg at 3.39 Å"}, "lowest_mixture_of_other_formulas": [{"formula": "MgAu", "space_group": "Pm-3m", "share_of_atoms": 0.8, "formation_energy_eV_per_atom": -0.61, "structure_is_from": "the Materials Project"}, {"formula": "Bi", "share_of_atoms": 0.2}], "energy_above_that_mixture_meV_per_atom": 88}, "notes_on_the_results": {"notes": ["No lower state came from starting with parallel spins."]}, "run_times": {"relaxation_and_ground_state": ["The learned potential PET-MAD, first guess at the structure, which DFT may not use (10 atoms): 13 s on 4 vCPUs (AMD EPYC).", "Our DFT code, r²SCAN single point, 5 runs (10 atoms): from 10 s (192 k-points, light settings) to 22 s (450 k-points) on 4 vCPUs (AMD EPYC), summing to 75 s.", "Our DFT code, r²SCAN relaxation, 2 runs (10 atoms): 9 s (192 k-points, 4 steps) and 13 s (450 k-points, 5 steps) on 16 vCPUs (AMD EPYC).", "Our DFT code, r²SCAN single point with band energies (10 atoms, 216 k-points, bands at 128 k-points): 10 s on 16 vCPUs (AMD EPYC).", "Our DFT code, r²SCAN single point with density of states (10 atoms, 108 k-points, 864-point k-mesh for the density of states): 16 s on 4 vCPUs (AMD EPYC).", "Our DFT code, r²SCAN+SOC single point with density of states (10 atoms, 108 k-points, 864-point k-mesh for the density of states): 26 s on 16 vCPUs (AMD EPYC).", "Together these used 22 vCPU-minutes."]}}